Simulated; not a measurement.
{"formula": "SnAs4Te7", "space_group": "P-3m1", "property": "Seebeck coefficient against doping and temperature", "of": {"carriers": "electrons"}, "method": {"name": "Boltzmann equation at a constant relaxation time, on r²SCAN's bands with spin–orbit coupling and without rVV10", "program": "The DFT code and BoltzTraP2 26.3.1", "known_error": "In our tests on six undoped semimetals at 300 K, it had the wrong sign in four, and missed the measured coefficients by 9 to 177 μV/K. In later tests with the DFT code on ScAs and WSi₂, whose bands overlap by over 1 eV, it had the right signs, and missed their small coefficients by up to 7 μV/K. In our tests on 18 doped crystals with gaps under 1 eV in r²SCAN, it missed 76 measured coefficients by 24 μV/K in the median, and nine in ten by under 100."}, "notes": ["BoltzTraP2 interpolated the bands from 171 k-points that symmetry leaves distinct, and misses further points near the edges by about 15 meV.", "Each mass is that of one parabolic band with as many electrons and the same conductivity or Seebeck coefficient. Those are of the electrons alone, and count the undoped crystal's own among them.", "While one sign of carrier conducts, the coefficient depends on how the relaxation time changes with energy, and not on its length. The second set of values has scattering in proportion to the density of states, which in doped crystals missed measurements by more, nearly always falling short, and sometimes had the wrong sign.", "Doping only moves the Fermi level in the static crystal's bands, which is crude at 10²¹ per cm³. Phonon drag and polarons are left out, and whether the crystal can be so doped or so heated isn't calculated.", "The remaining notes are on the crystal's structure and ground state.", "With spin–orbit coupling a gap in r²SCAN+rVV10 is usually too narrow, so it needn't be nearer the real one than the gap without."], "caution": "Some of these results are doubtful; see the notes after them.", "structure": {"cell": {"a": 4.117, "c": 23.395}, "sites": [["Sn", "1a", 0, 0, 0], ["As", "2d", "1/3", "2/3", 0.1635], ["As", "2d", "1/3", "2/3", 0.4225], ["Te", "1b", 0, 0, 0.5], ["Te", "2c", 0, 0, 0.229], ["Te", "2d", "1/3", "2/3", 0.6445], ["Te", "2d", "1/3", "2/3", 0.9154]], "relaxed_in": "r²SCAN+rVV10", "starting_structure": "a calculated one from the Open Quantum Materials Database"}, "values": {"seebeck_coefficient_microvolt_per_K": null}, "ground_state": {"method": "r²SCAN+rVV10", "program": "dft", "energy_above_hull_meV_per_atom": 27, "magnetic_order": "none"}, "notes_on_the_results": {"notes": ["The interpolation misses further points near the edges by about 15 meV, which is more than our check allows. So the figures are only a guide, and aren't counted as this crystal's values.", "The undoped crystal's own electrons and holes change the coefficient by 10 μV/K or more up to 10¹⁹ per cm³ at 300 K, up to 10²⁰ at 600 K and up to 10²⁰ at 900 K, and the second set's often at heavier doping and lower temperature too. Those values, of which some even have their sign reversed, hang on the gap, and on giving electrons and holes the same relaxation time. r²SCAN usually makes a gap too narrow. HSE06 gives these bands a gap of 0.14 eV.", "The bands have a gap of 0.04 eV, against a gap of 0.27 eV without spin–orbit coupling. A narrow gap or an overlap can change much with the method, and these results with it.", "Within 0.3 eV of their bottom, the conduction bands have minima at A (one valley), at a point near k = (0.07, 0, 0.25) (6 valleys, 0.15 eV higher) and at a point near k = (0.09, 0.09, 0.5) (6 valleys, 0.25 eV higher). Here k is in the reciprocal axes of the conventional cell. Valleys with a barrier of under 15 meV between them count as one.", "The undoped values hang on the gap, and the coefficient above all on the assumption that electrons and holes have the same relaxation time. At 300, 600 and 900 K the two sets disagree even in its sign, so the bands alone don't settle it.", "The values without an axis are for grains of all orientations side by side. It can conduct under 5% as well along c as it does at best, so the coefficient there is of little use, and a few carriers of the other sign can set it.", "The highest power factor is sought among the dopings of 10¹⁷ to 10²¹ per cm³ that give the coefficient the carriers' own sign, and leave the Fermi level within 0.5 eV of the gap. At 600 and 900 K it is still rising at one of those limits. At 300 and 600 K its coefficient is under 100 μV/K in size, so the carriers' own conduction of heat would leave a poor thermoelectric.", "The remaining notes are on the crystal's structure and ground state.", "In r²SCAN+rVV10, a gap as narrow as this crystal's is often half the real one, or less."]}, "run_times": {"this_property": ["r²SCAN single point, 2 runs (12 atoms): 8 s (36 k-points) and 12 s (144 k-points) on 4 vCPUs (AMD EPYC).", "r²SCAN single point with band energies, 4 runs (12 atoms, 144 k-points): from 13 s (bands at 77 k-points) to 16 s (bands at 52 k-points) on 16 vCPUs (AMD EPYC), summing to 58 s.", "r²SCAN single point with band energies (12 atoms, 144 k-points, bands at 19 k-points): 15 s on 4 vCPUs (AMD EPYC).", "r²SCAN+SOC single point with band energies, 4 runs (12 atoms, 98 k-points): from 34 s (bands at 19 k-points) to 68 s (bands at 79 k-points) on 16 vCPUs (Intel Xeon), summing to 3.3 min.", "BoltzTraP2, band interpolation and Boltzmann transport (12 atoms, 14 bands, 171 irreducible k-points): 8 s on 4 vCPUs (AMD EPYC).", "BoltzTraP2, band interpolation and search for valleys (12 atoms, 14 bands, 171 irreducible k-points): 5 s on 4 vCPUs (AMD EPYC).", "Together these used 71 vCPU-minutes."]}}